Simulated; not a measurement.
{"fragment": "SiH2CH3", "formula": "SiCH5", "face": "TiSi(210)", "about": "Part of a network of reactions for the thermal atomic layer deposition of TiSi on itself. The slab was cut from the crystal at rev-vdW-DF2's lattice (a = 6.520, b = 3.632, c = 4.994 Å), and is 8.2 Å thick, with its lowest 56% of atoms held and Si outermost. In rev-vdW-DF2 it had the lowest surface energy of 38 endings of 9 low-index faces that aren't polar, each in its smallest cell, at chemical potentials midway between those of the film's equilibria with its two neighbouring solids. In rev-vdW-DF2's tests of this slab with Cl, CO and an adatom, a finer k-mesh than the energies' moved an energy of adsorption by up to 0.005 eV (0.3%), a wider cell (where the site was the same) by 0.006 eV (0.4%), and more held layers by 0.03 eV (1.6%), where the percentages are of those energies' mean size.", "method": "Plane-wave PAW DFT. rev-vdW-DF2 made the structures and vibrations, from starts that learned potentials proposed, and r²SCAN+rVV10, optB88-vdW and RPBE are single points on those structures. optB88-vdW is close kin to rev-vdW-DF2, so their agreement shows little, and RPBE has no dispersion, so it binds large fragments too weakly. A star marks what is adsorbed. Each fragment is alone in its cell on a clean face, where a film that grows is crowded and rough. Energies are electronic, with no zero-point energy unless they say so. The slab is Ti32Si32, with its lowest 36 atoms held, in a cell of 0.97 nm² by 25 Å, with a dipole correction. Its k-mesh is 2×2 shifted for structures and 3×3 shifted for energies, which are extrapolated from a Gaussian smearing of 0.2 eV. Each energy had a search for lower electronic states. rev-vdW-DF2's also tested for a magnet, and the other methods have spin only where it found one. Free molecules and solids were relaxed in rev-vdW-DF2 too, in cells and meshes of their own, and each method has one cutoff for them and the slab. Atoms count as bonded within 1.22 times the sum of their covalent radii plus 0.1 Å, and hollows of different stacking aren't told apart. Wavenumbers are with the slab held still, so by the reduced mass the stretch of a bond to one of its atoms is too low, by up to about half where that atom is much the lighter.", "search": "The learned potential PET-MAD relaxed 40 starts, which were made by docking it at random sites. It then tried 16 changes to the lowest. Another learned potential relaxed 96 more starts. DFT relaxed 5 of the proposed structures.", "known_errors": ["Against 9 binding energies of H, O and small molecules on Ru, Rh and Ir, derived from measurements, the mean absolute error was 0.33 eV (29% of the mean size) in rev-vdW-DF2, 0.49 (43%) in r²SCAN+rVV10, 0.33 (29%) in optB88-vdW and 0.29 (25%) in RPBE. In rev-vdW-DF2, all of them were too strong. RPBE's error is mostly that of NH₃ and two alkanes, which it binds too weakly or not at all. In rev-vdW-DF2, 7 differences between them of over 0.2 eV (0.61 on average) were 25% off, and 100% had the right sign. So rev-vdW-DF2 missed our pass mark (0.2 eV and 25%, with differences under 50% off and 85% right in sign). Trends between faces are barely tested. No measured case had a halogen, a precursor or a large ligand, or was on Mo or a compound.", "A random 75 early fragments were searched again, about three times as hard and from another seed. In rev-vdW-DF2 that found a state over 0.1 eV lower (3% of a mean formation energy) in 6 of them, by at most 0.8 eV. The larger ones among them had had about 50 to 65 starts on PET-MAD, where later ones have 112."], "formation_energy_eV": {"reaction": "CH4(g) + SiH4(g) → SiH2CH3* + 1.5 H2(g)", "rev-vdW-DF2": -0.84, "r²SCAN+rVV10": -0.87, "optB88-vdW": -0.73, "RPBE": -0.09, "range": "0.78 eV, 123% of their mean size (0.14 eV without RPBE)", "signs": "agree"}, "in_rev-vdW-DF2": {"bonded": "Si to 1 Si and 2 Ti; H to 1 Ti (×2)", "bonds_to_the_slab_Å": {"Si5–Si(s)": [2.34], "Si5–Ti(s)": [2.63, 2.64], "H6–Ti(s)": [1.93], "H7–Ti(s)": [1.99]}, "own_bonds_Å": {"C1–H2": 1.1, "C1–H3": 1.1, "C1–H4": 1.1, "C1–Si5": 1.88, "Si5–H6": 1.59, "Si5–H7": 1.58}, "bader_charge_e": -0.37, "bader_charges_e": {"C1": -0.71, "H2": 0.03, "H3": 0.03, "H4": 0.03, "Si5": 1.58, "H6": -0.66, "H7": -0.67}, "work_function_eV": {"clean": 4.59, "with_it": 4.04}, "d_band_centre_of_the_bonded_atoms_when_clean_eV": 1.05, "largest_move_of_a_slab_atom_Å": 0.18, "wavenumbers_cm-1": "81 94 152 168 241 281 477 529 696 739 753 1160 1228 1239 1401 1401 1556 1646 2946 3022 3037", "poses_and_their_eV_above_it_on_the_structures_mesh": [["Si to 1 Si and 2 Ti; H to 1 Ti (×2)", 0.0], ["Si to 2 Si and 2 Ti; H to 1 Ti (×2)", 0.24], ["Si to 1 Si and 3 Ti; H to 1 Ti (×2)", 0.28]], "structure_Å": "C1 0.00 0.00 3.26; H2 0.81 0.74 3.35; H3 -0.85 0.33 3.88; H4 0.36 -0.97 3.64; Si5 -0.53 -0.16 1.47; H6 -1.03 1.31 1.15; H7 -1.58 -1.34 1.53; Ti(s) -0.73 1.22 -0.75; Ti(s) -1.36 -1.86 -0.37; Si(s) 1.09 -0.93 -0.03"}, "run_times": ["a search for a fragment's poses with the learned potential PET-MAD (71 atoms): 215 s on 16 vCPUs (Intel Xeon).", "relaxations with a learned potential, and not DFT (71 atoms): 11 s on one shared H100.", "rev-vdW-DF2 relaxation of a slab, 6 runs (64 to 71 atoms): 52 to 178 s each on 16 vCPUs (AMD EPYC, Intel Xeon).", "rev-vdW-DF2 single point on a slab, with a search for lower electronic states, 3 runs (64 to 71 atoms): 60 to 227 s each on 16 vCPUs (AMD EPYC, Intel Xeon).", "r²SCAN+rVV10 single point on a slab, with a search for lower electronic states, 2 runs (64 to 71 atoms): 128 to 346 s each on 16 vCPUs (Intel Xeon).", "optB88-vdW single point on a slab, with a search for lower electronic states, 2 runs (64 to 71 atoms): 42 to 72 s each on 16 vCPUs (Intel Xeon).", "RPBE single point on a slab, with a search for lower electronic states, 2 runs (64 to 71 atoms): 32 to 52 s each on 16 vCPUs (Intel Xeon).", "rev-vdW-DF2 force constants of an adsorbate by finite differences in the DFT code, 2 runs (71 atoms): 143 to 228 s each on 16 vCPUs (AMD EPYC)."]}